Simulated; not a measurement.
{"formula": "Ti2VAg", "space_group": "P4/mmm", "property": "plasma frequency and Fermi velocity", "method": {"name": "r²SCAN", "program": "The DFT code and BoltzTraP2 26.3.1", "known_error": "In our tests on 28 metals, its plasma frequencies missed the measured ones by 13% in the median and were mostly too high, most of all in the magnets Fe and FeSn, at 1.7 and 2.6 times the measured."}, "notes": ["BoltzTraP2 interpolated the bands from 288 irreducible k-points. The sums over the Fermi surface are at 300 K, without spin–orbit coupling. The plasma frequency is Drude's, unscreened. All electrons are taken to have one mean free path λ, which isn't calculated. Correlations that make electrons heavier are left out.", "These are the figures of the magnetic order that is given, and can change much with that order.", "The remaining notes are on the crystal's structure and ground state.", "r²SCAN can give a metal moments that are too large, or that the real one lacks, and can choose the wrong order."], "caution": "The crystal's structure or ground state is in some doubt; see the notes after the results.", "values": {"plasma_frequency_eV": 3.8, "rms_fermi_velocity_1e5_m_per_s": 3.6, "resistivity_times_mean_free_path_1e-16_ohm_m2": 13.1, "lowest_plasma_frequency_eV": 3.7, "highest_plasma_frequency_eV": 4.0, "resistivity_times_mean_free_path_along_best_axis_1e-16_ohm_m2": 11.9, "resistivity_times_mean_free_path_along_worst_axis_1e-16_ohm_m2": 13.8, "spin_polarisation_of_current_percent": 26}, "structure": {"cell": {"a": 3.103, "c": 6.792}, "sites": [["Ti", "2g", 0, 0, 0.2246], ["V", "1c", 0.5, 0.5, 0], ["Ag", "1d", 0.5, 0.5, 0.5]], "relaxed_in": "r²SCAN", "starting_structure": "a calculated one from the Alexandria database"}, "ground_state": {"method": "r²SCAN", "program": "dft", "energy_above_hull_meV_per_atom": 43, "magnetic_order": "ferromagnetic", "kind_of_order_is_decided_in_this_method": false}, "notes_on_the_results": {"notes": ["The plasma frequency is 3.70 eV in the ab plane and 4.00 along c, with a root mean square of 3.80.", "The resistivity times λ is 13.8 × 10⁻¹⁶ Ω m² in the ab plane and 11.9 along c, with a harmonic mean of 13.1.", "The mean plasma frequency is 3.02 eV for the majority spin and 2.32 eV for the minority spin, which add in squares. In these sums the two spins have 0.37 and 0.33 states per eV and atom, with root-mean-square velocities of 3.91 and 3.21 × 10⁵ m/s. With one relaxation time, the current's spin polarisation is 26%, in favour of the majority spin.", "The remaining notes are on the crystal's structure and ground state.", "The magnetic order is undecided, since the lowest states are too close to rank with confidence."]}, "run_times": {"this_property": ["r²SCAN single point with band energies, 3 runs (4 atoms, 3,456 k-points, spin-polarised): from 9 s (bands at 126 k-points) to 15 s (bands at 288 k-points) on 16 vCPUs, summing to 34 s.", "BoltzTraP2, band interpolation and Boltzmann transport, 2 runs (4 atoms, 10 bands): 8 s (126 irreducible k-points) and 8 s (288 irreducible k-points) on 4 vCPUs (AMD EPYC).", "Together these used 10 vCPU-minutes."]}}